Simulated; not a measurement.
{"formula": "V2CrMn3", "space_group": "P4/mmm", "property": "relaxed structure and formation energy", "method": {"name": "r²SCAN", "program": "dft", "known_error": "On magnetic metals in our tests, it missed measured formation enthalpies by 0.08 eV per atom and volumes by 2% on average. Its competing phases and elements may have used any of our builds. Put on one zero, their energies agreed within 0.13 meV per atom in nine of ten, but about one magnetic run in fifty ended in another state."}, "notes": ["A learned potential took the relaxation's first steps, and DFT finished it. No distortion of lower symmetry was looked for, except any that an order of spins or orbitals brings, so the crystal may be unstable against one.", "The hull is built from a list of measured and predicted phases of these elements, in the same method. Most of those were relaxed by a learned potential and then loosely by DFT, which in a few left the potential's cell as it was.", "In our tests the cohesive energies of 22 transition metals missed by 0.4 eV per atom on average, and a compound carries its elements' errors in proportion.", "The states at the Fermi level are averaged over about 0.1 eV.", "A label such as Mn1 counts that element's sites, in the structure's order.", "The formation energy is relative to bcc V, antiferromagnetic bcc Cr and antiferromagnetic δ-Mn (lower in r²SCAN than its usual form).", "Our list of phases has no other structure of this formula, so none was compared.", "r²SCAN puts the magnetic metals Cr, Fe and Co too low in energy beside many of their compounds, so one that has been made can seem unstable, most of all where that element is among its competing phases. In our tests, the formation energies of CoSb, Co₂P, Zr₂Co, HfCo₂, FeGe, FeSi and Cr₃Si lay about 0.1 to 0.2 eV per atom above measured ones, but those of Pt's alloys with Cr or Fe (CrPt₃, FePt, FePt₃ and Fe₃Pt) lay about as far below.", "r²SCAN can give a metal moments that are too large, or that the real one lacks, and can choose the wrong order.", "r²SCAN's large moments on V or Mn made several metals' volumes over 5% too large in our tests."], "structure": {"cell": {"a": 3.012, "c": 9.044}, "sites": [["V", "2g", 0, 0, 0.3331], ["Cr", "1a", 0, 0, 0], ["Mn", "1d", 0.5, 0.5, 0.5], ["Mn", "2h", 0.5, 0.5, 0.1712]], "relaxed_in": "r²SCAN", "before_relaxation": {"source": "a calculated one from the Alexandria database", "space_group": "P4/mmm", "cell": {"a": 2.853, "c": 8.576}, "sites": [["V", "2g", 0, 0, 0.3325], ["Cr", "1a", 0, 0, 0], ["Mn", "1d", 0.5, 0.5, 0.5], ["Mn", "2h", 0.5, 0.5, 0.1639]]}}, "values": {"formation_energy_eV_per_atom": -0.164, "energy_above_hull_meV_per_atom": 0, "cohesive_energy_eV_per_atom": 3.92, "band_gap_eV": 0.0, "states_at_fermi_level_per_eV_per_atom": 0.33, "unenhanced_sommerfeld_coefficient_mJ_per_K2_per_mol_of_atoms": 0.77, "density_g_per_cm3": 6.45, "volume_Å3_per_atom": 13.68, "magnetic_order": "ferrimagnetic", "kind_of_order_is_decided_in_this_method": true, "net_moment_μB_per_formula_unit": 1.04, "dimensions_of_bonding": 3, "is_polar": false, "nearest_neighbours_Å": {"V–Mn": 2.58, "Cr–Mn": 2.63}, "neighbours": {"V": "8 Mn (4 at 2.58 and 4 at 2.61 Å), 5 V (4 at 3.01 and 1 at 3.02 Å) and 1 Cr at 3.01 Å", "Cr": "8 Mn at 2.63 Å, 4 Cr at 3.01 Å and 2 V at 3.01 Å", "Mn1": "8 V at 2.61 Å and 6 Mn (2 at 2.97 and 4 at 3.01 Å)", "Mn2": "4 V at 2.58 Å, 4 Cr at 2.63 Å and 6 Mn (1 at 2.97, 4 at 3.01 and 1 at 3.10 Å)"}, "lowest_mixture_of_other_formulas": [{"formula": "VMn2", "space_group": "I4/mmm", "share_of_atoms": 0.5, "formation_energy_eV_per_atom": -0.161, "structure_is_by_analogy": true}, {"formula": "VMn", "space_group": "Pm-3m", "share_of_atoms": 0.333, "formation_energy_eV_per_atom": -0.224, "structure_is_from": "the Materials Project"}, {"formula": "Cr", "share_of_atoms": 0.167}], "energy_above_that_mixture_meV_per_atom": -9}, "run_times": {"relaxation_and_ground_state": ["The learned potential PET-OMat, first guess at the structure, which DFT may not use (6 atoms): 11 s on 4 vCPUs (AMD EPYC).", "r²SCAN single point (6 atoms, 128 k-points, spin-polarised): 16 s on 4 vCPUs (AMD EPYC).", "r²SCAN relaxation, 2 runs (6 atoms, spin-polarised): 16 s (432 k-points, 4 steps) and 34 s (486 k-points, 8 steps) on 4 vCPUs (AMD EPYC).", "r²SCAN relaxation, 5 runs (spin-polarised): from 10 s (6 atoms, 1,024 k-points, 4 steps) to 66 s (12 atoms, 576 k-points, 4 steps) on 16 vCPUs (AMD EPYC), summing to 3.8 min.", "r²SCAN single point, 28 runs (spin-polarised): from 6 s to 26 s (both of those: 6 atoms, 486 k-points, light settings) on 4 vCPUs (AMD EPYC), summing to 6.5 min.", "r²SCAN single point, 11 runs (12 atoms, spin-polarised, light settings): from 11 s (294 k-points) to 26 s (400 k-points) on 16 vCPUs (AMD EPYC), summing to 2.9 min.", "r²SCAN single point with band energies (6 atoms, 1,024 k-points, bands at 247 k-points, spin-polarised): 12 s on 16 vCPUs (AMD EPYC).", "Together these used 2.4 vCPU-hours."]}}